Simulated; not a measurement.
{"formula": "Gd2Co17", "space_group": "R-3m", "property": "magnetic ground state among collinear orders", "method": {"name": "r²SCAN", "program": "dft", "known_error": "On metals of V to Ni other than oxides and halides in our tests, it told rightly whether a magnet has a net moment or is an antiferromagnet in 82 of 96, made strong magnets' net moments 14% too large on average, and gave moments to 13 of 22 that have no magnetic order. Its competing phases and elements may have used any of our builds. Put on one zero, their energies agreed within 0.13 meV per atom in nine of ten, but about one magnetic run in fifty ended in another state."}, "notes": ["The moments are spins alone, and a site's is that within a sphere whose radius is about 0.4 of its atom's shortest bond.", "A label such as Co1 counts that element's sites, in the structure's order.", "Moments that are too large can reverse the polarisation's sign, as they do in iron.", "In our tests r²SCAN made most magnetic metals' net moments too large, a few by over half. A weak moment can be several times too large, and even a large one may not be real."], "caution": "Some of these results are doubtful; see the notes after them.", "values": {"magnetic_order": "ferrimagnetic", "kind_of_order_is_decided_in_this_method": true, "net_moment_μB_per_formula_unit": 14.27, "magnetisation_T": 0.69, "site_moments_μB": {"Gd": -7.32, "Co1": 1.97, "Co2": 1.9, "Co3": 1.9, "Co4": 1.88}, "spin_polarisation_at_fermi_level_percent": -68, "list_of_orders": [{"order": "the ground state's order (spins opposed in none of the Co1–Co1 pairs at 2.28 Å, none of the Co1–Co2 pairs at 2.55 Å, none of the Gd–Gd pairs at 3.79 Å and all of the Co3–Gd pairs at 2.96 Å)", "energy_meV_per_magnetic_atom": -36}, {"order": "spins opposed in none of the Co1–Co1 pairs at 2.28 Å, none of the Co1–Co2 pairs at 2.55 Å, all of the Gd–Gd pairs at 3.79 Å and half of the Co3–Gd pairs at 2.96 Å", "energy_meV_per_magnetic_atom": -18.2}, {"order": "parallel spins", "energy_meV_per_magnetic_atom": 0}, {"order": "spins opposed in all of the Co1–Co1 pairs at 2.28 Å, half of the Co1–Co2 pairs at 2.55 Å, none of the Gd–Gd pairs at 3.79 Å and all of the Co3–Gd pairs at 2.96 Å", "energy_meV_per_magnetic_atom": 25}]}, "measured": ["The measured magnetic order is ferrimagnetic, from the saturation moment (Strnat et al., Journal of Applied Physics, 1966).", "A real order can be non-collinear, or repeat over a longer distance than any of the few arrangements that are calculated.", "Measured: saturation magnetisation 0.726 T (Th2Zn17 type, single crystal, 298 K).", "Measured: saturation magnetisation 0.76 T (Th2Zn17 type, 298 K).", "Measured: saturation magnetisation 0.73 T (Th2Zn17 type, 298 K).", "Measured: saturation moment per atom 0.721 μB (Th2Zn17 type, 4.2 K)."], "structure": {"cell": {"a": 8.29, "c": 12.095}, "sites": [["Gd", "6c", 0, 0, 0.3441], ["Co", "6c", 0, 0, 0.0944], ["Co", "9d", 0.5, 0, 0.5], ["Co", "18f", 0.2895, 0, 0], ["Co", "18h", 0.165, 0.835, 0.1773]], "relaxed_in": "r²SCAN", "starting_structure": "a measured one from the Crystallography Open Database"}, "ground_state": {"method": "r²SCAN", "program": "dft", "energy_above_hull_meV_per_atom": 0}, "notes_on_the_results": {"notes": ["By their coarse meshes of k-points, the list's energies can be several meV off.", "The polarisation is averaged over about 0.1 eV, and is negative since it favours the minority spin.", "Spins are parallel out to 2.66 Å, and opposed in all of the Co3–Gd pairs at 2.96 Å and in all of the Co4–Gd pairs at 2.99 Å.", "This is the lowest state found from 78 collinear starts. The list's distances and energies, per Gd or Co atom, are from rougher runs with fewer k-points, on the structure relaxed from parallel spins. With the two compared states relaxed and with the full k-points, this state lies 36 meV per Gd or Co atom below parallel spins. The list leaves out further states, from +40 up."]}}